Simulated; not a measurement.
{"formula": "RhB", "space_group": "P6_3/mmc", "property": "optical response and colour of a metal", "method": {"name": "r²SCAN", "program": "dft", "known_error": "In our tests on 21 metals, its reflectance near 633 nm missed the measured one by 4 percentage points in the median, but by 19 to 28 in copper, TiN and AuAl₂, and in an earlier test by 38 in VN."}, "notes": ["The spectrum is that of independent particles, without local fields or spin–orbit coupling. The free electrons' damping isn't calculated, but taken as 0.1 eV. The transitions between bands are smeared by 0.1 eV, and their lifetimes, which would smooth peaks and dips, are left out.", "A reflectance is a flat surface's at normal incidence, and the colour is that of its mirror reflection in daylight. They and ε are means over polarisations. The film is free-standing and has that mean ε, and the sunlight is AM1.5G. The sphere is far smaller than the wavelength, and a value for a range is a mean over photon energy. The dip is the lowest clear local minimum from 390 to 750 nm, and its place is only rough.", "The lowest plasmon is taken as the first energy at which ε₁ rises through zero with an ε₂ under 2, or under 5 if that zero is sharp. The strongest peak of energy loss can lie far higher. Over 8 eV ε₁ often grazes zero, so the plasmon can be many eV wide, and another zero could have counted. Its energy hasn't been tested against measurement."], "caution": "The crystal's structure or ground state is in some doubt; see the notes after the results.", "structure": {"cell": {"a": 3.361, "c": 4.129}, "sites": [["Rh", "2c", "1/3", "2/3", 0.25], ["B", "2a", 0, 0, 0]], "relaxed_in": "r²SCAN", "starting_structure": "a calculated one from the Materials Project"}, "values": {"unscreened_plasma_energy_of_free_electrons_eV": 4.82, "least_unscreened_plasma_energy_over_polarisations_eV": 4.57, "polarisation_of_plasmon_and_onset": "along c", "lowest_plasmon_eV": 22.55, "interband_onset_eV": 0.76, "reflectance_percent": {"450 nm": 44, "550 nm": 42, "633 nm": 42, "650 nm": 43}, "permittivity_at_633_nm": {"ε1": 9.2, "ε2": 12}, "dip_in_reflectance": {"wavelength_nm": 580, "reflectance_percent": 42}, "interband_ε2": {"0.5 eV": 0.0, "0.75 eV": 0.56, "1 eV": 11, "1.25 eV": 18, "1.5 eV": 16, "2 eV": 12, "3 eV": 21, "5 eV": 10}, "colour_CIELAB": {"L*": 71, "a*": 1, "b*": -2, "C*": 2}, "sunlight_absorbed_by_an_opaque_piece_percent": 52, "daylight_through_a_10_nm_film_percent": 33, "width_of_hyperbolic_range_eV": 0.0, "absorption_of_a_small_sphere_in_water_um2_per_um3": {"400 to 700 nm": 10, "700 to 1350 nm": 5.5}, "mean_interband_ε2_from_800_to_2500_nm": 9.7}, "ground_state": {"method": "r²SCAN", "program": "dft", "energy_above_hull_meV_per_atom": 0, "magnetic_order": "none"}, "notes_on_the_results": {"notes": ["The free electrons' plasma energy is 4.82 eV (4.6 across c and 5.3 along c). The plasmon is given for light polarised along c, where the crystal conducts best. That polarisation's ε₁ first rises through zero at 0.91 eV, but with an ε₂ of 12 that is too damped to count as a plasmon. The lowest zero that is sharp, or has little loss, is the plasmon at 22.55 eV.", "Up to 8 eV, the mean ε₂ of the transitions between bands has local peaks of 18 at 1.3 eV, 25 at 3.2 eV and 15 at 5.5 eV. For light polarised along c, the ε₂ of the transitions between bands first reaches 1 at 0.76 eV. A clear window, in which it stays under 1 just above the plasmon, is looked for only where the plasmon lies under 5 eV.", "At 633 nm, depending on the polarisation, it reflects 41% across c and 45% along c, a contrast of 4 points.", "Between 0.5 and 5 eV, a small sphere of it in water absorbs with its most prominent peak at 0.78 eV, where its cross-section for each volume is 12 μm² per μm³ and ε is −3.4 + 5.1i for the polarisation that absorbs most. By 5 eV that cross-section has risen further, to 41. The sphere's plasmon needs ε₁ near −3.5 and a small ε₂.", "From 3.75 eV to 5.24 eV, ε₁ is negative for one polarisation and positive for another, and that is the widest of several such stretches. But to count as hyperbolic it has to be larger in size than ε₂ in both, and no such range is 0.05 eV wide. Within that stretch it comes nearest at 4.84 eV, where ε is −4.8 + 12i across c and 9.0 + 8.8i along c.", "The remaining notes are on the crystal's structure and ground state.", "Learned potentials relaxed some other structures of this formula and put them higher, and DFT didn't calculate them, so one may still be lower."]}, "run_times": {"this_property": ["r²SCAN single point with independent-particle optics (4 atoms, 1,859 k-points, 25 empty bands): 2.0 min on 4 vCPUs (Intel Xeon)."]}}